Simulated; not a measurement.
{"formula": "C3H9Cl2CuNO2", "space_group": "P2_1/c", "property": "band gap and magnetic moments under pressure", "method": {"name": "r²SCAN+rVV10, from cells of slightly less and more volume with the shape and atoms relaxed, at 0 K", "program": "dft", "known_error": "In our tests of r²SCAN on nine mostly stiff crystals without moments, the gap's dE/d ln V was on average 1.0 eV from the measured one and its dE/dP 7 meV per GPa, though a soft crystal's error per GPa can be many times that, and those tests say nothing of a magnet's slopes."}, "notes": ["Its molecules, chains or layers are only weakly bound to one another, so the modulus, and any slope per GPa, is rough.", "The remaining notes are on the crystal's structure and ground state.", "r²SCAN binds monovalent Cu in oxides too weakly against divalent Cu and the metal, by about 0.1 eV for each Cu atom in our test against measurement. So it makes Cu₂O unstable against CuO and Cu, though the real one is stable. r²SCAN binds monovalent Cu in halides too weakly against divalent Cu and the metal, by 0.3 to 0.5 eV for each Cu atom in our tests against measurement. So it makes the real CuCl, CuBr and CuI unstable, and halides with less Cu too stable.", "Without a U, the gap in r²SCAN+rVV10 of a compound with moments on an open d shell can be several times too narrow.", "r²SCAN+rVV10 can choose the wrong magnetic order, or give one to a crystal that really has none."], "caution": "Some of these results are doubtful; see the notes after them.", "structure": {"cell": {"a": 9.053, "b": 12.32, "c": 6.827, "beta": 98.66}, "sites": [["N", "4e", 0.1535, 0.054, 0.0927], ["H", "4e", -0.0057, 0.1085, 0.2629], ["H", "4e", 0.0403, 0.1853, 0.9488], ["H", "4e", 0.1136, 0.002, 0.371], ["H", "4e", 0.1592, 0.1125, 0.8072], ["H", "4e", 0.1833, 0.1364, 0.3634], ["H", "4e", 0.2246, 0.5981, 0.68], ["H", "4e", 0.2387, 0.1997, 0.0017], ["H", "4e", 0.4798, 0.5199, 0.2398], ["H", "4e", 0.4744, 0.1157, 0.3895], ["Cu", "4e", 0.3733, 0.6929, 0.3544], ["C", "4e", 0.1079, 0.0764, 0.2839], ["C", "4e", 0.147, 0.1434, 0.9532], ["C", "4e", 0.2209, 0.5377, 0.5623], ["O", "4e", 0.2765, 0.556, 0.4073], ["O", "4e", 0.4823, 0.0941, 0.2528], ["Cl", "4e", 0.2137, 0.7045, -0.0037], ["Cl", "4e", 0.4675, 0.1667, 0.688]], "relaxed_in": "r²SCAN+rVV10", "starting_structure": "a measured one from the Crystallography Open Database"}, "values": {"gap_slope_with_pressure_meV_per_GPa": -96.5, "gap_slope_with_log_volume_eV": 1.39, "least_direct_gap_slope_with_log_volume_eV": 1.39, "log_moment_slope_with_log_volume": 0.03, "hydrostatic_bulk_modulus_GPa": 14.4}, "ground_state": {"method": "r²SCAN+rVV10", "program": "dft", "energy_above_hull_meV_per_atom": 152, "band_gap_eV": 1.36, "magnetic_order": "ferromagnetic", "kind_of_order_is_decided_in_this_method": false}, "notes_on_the_results": {"notes": ["With 2% less and more volume (steps of 0.02 in ln V), and the shape and atoms relaxed, in the same magnetic order, the pressure changes by +0.31 and −0.27 GPa, which is a bulk modulus of 14.4 GPa. Each 1% of volume changes a by 0.31%, b by 0.16% and c by 0.47%, and the angles too.", "The r²SCAN+rVV10 gap changes by −29 meV when squeezed and by +27 meV when stretched, so dE/d ln V is 1.39 eV and dE/dP is −96.5 meV per GPa.", "The gap stays direct, so the least direct gap has nearly the same slope.", "The integral of the spin density's size, which is 0.06 μB per atom, changes by −0.06% when squeezed and by +0.06% when stretched, so d ln m/d ln V is 0.03. The net moment doesn't change.", "Its elastic constants didn't settle whether the structure is mechanically stable, and these results are for it with its symmetry kept.", "The remaining notes are on the crystal's structure and ground state.", "Its volume ends 6% smaller than in the measured structure from which it began. The calculation leaves out thermal and zero-point expansion.", "The magnetic order is undecided, since the lowest states are too close to rank with confidence."]}, "run_times": {"this_property": ["r²SCAN+rVV10 relaxation in a fixed cell, 9 runs (72 atoms, 48 k-points, spin-polarised): from 48 s (2 steps) to 6.1 min (9 steps) on 16 vCPUs, summing to 31 min.", "r²SCAN+rVV10 single point with band energies, 3 runs (72 atoms, 48 k-points, bands at 40 k-points, spin-polarised): 88 s to 2.5 min each on 16 vCPUs (Intel Xeon), summing to 5.8 min.", "Together these used 9.8 vCPU-hours."]}}